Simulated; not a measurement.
{"step": "SiH4* → SiH3* + H*", "covered_by": "(Cp)*, 7 in the cell, or 3.9 a nm²", "abbreviations": {"Cp": "cyclopentadienyl, C5H5"}, "face": "C54-TiSi₂(111)", "about": "Part of a network of reactions for the thermal atomic layer deposition of TiSi2 on itself. The slab was cut from the crystal at rev-vdW-DF2's lattice (a = 4.805, b = 8.267, c = 8.541 Å), and is 6.9 Å thick, with its lowest 42% of atoms held and Si outermost. In rev-vdW-DF2 it had the lowest surface energy of 26 endings of 9 low-index faces that aren't polar, each in its smallest cell, at chemical potentials midway between those of the film's equilibria with its two neighbouring solids. In rev-vdW-DF2's tests of this slab with Cl, CO and an adatom, a finer k-mesh than the energies' moved an energy of adsorption by up to 0.01 eV (1.1%), a wider cell (where the site was the same) by 0.006 eV (0.5%), and more held layers by 0.04 eV (3.5%), where the percentages are of those energies' mean size. The film is taken to be this form of the crystal, though it may grow in another, or be amorphous.", "method": "Plane-wave PAW DFT in our DFT code. rev-vdW-DF2 made the structures and vibrations, from starts that learned potentials proposed, and r²SCAN+rVV10, optB88-vdW and RPBE are single points on those structures. optB88-vdW is close kin to rev-vdW-DF2, so their agreement shows little. RPBE has no dispersion, so it binds large fragments too weakly, to the slab and to each other. A star marks what is adsorbed. Energies are electronic, with no zero-point energy unless they say so. PET-MAD ran with D3 dispersion. The slab is Ti32Si64, with its lowest 40 atoms held, in a cell of 1.82 nm² by 25 Å, with a dipole correction. Its k-mesh is 2×2 shifted for structures and 2×2 shifted for energies, which are extrapolated from a Gaussian smearing of 0.2 eV. Each energy had a search for lower electronic states. rev-vdW-DF2's also tested for a magnet, and the other methods have spin only where it found one. In a bond or a structure the slab's atoms are marked (s) and the layer's (l), and z is from the slab's highest atom under the layer alone. Atoms count as bonded within 1.22 times the sum of their covalent radii plus 0.1 Å, and hollows of different stacking aren't told apart. Wavenumbers are with the slab held still, so by the reduced mass the stretch of a bond to one of its atoms is too low, by up to about half where that atom is much the lighter. The layer is held still too, so the stretch of a heavy atom's bond to one of its light atoms can be several times too low. The layer's copies are spectators, and whatever the equation names is added to them. Every structure has that same count, which stay whole on the slab but are arranged anew, and its energy is taken against the layer alone, as its own search arranged it, which needn't be the lowest way. What is added can squeeze the spectators into the rest of a small cell, which can cost more than on a wide face at this coverage. Only a metal atom that is added, bare or in a complex, may bond to spectators, and not if one of its ligands is their like. Any other bond to one counts as another species, and so as another step. Whether such a layer would form, or last at a process's temperature, isn't tested here. Each reactant and product is at its lowest found, in a cell of its own with the whole layer. But SiH4* was sought by landing the free molecule, so a lower form may lie behind a barrier. A path may pass through such a form, and the values still count from the given one.", "the_layer_alone_in_rev-vdW-DF2": {"copies_by_their_bonds": {"C to 1 Si": 6, "C to 1 Si and 1 Ti; H to 1 Ti": 1}}, "search": "The learned potential PET-MAD began 18 scans and 40 guesses with the bonds half made, tried tops in 64 further arrangements of the spectators, and refined the lowest. DFT tried 3 of its lowest paths, and a lower one may exist. Moves between sites, of the spectators too, are taken to be faster than the step.", "known_errors": ["Against 15 barriers of small molecules on Ru, Rh, Ir and NiAl, derived from measurements (three are those of functionals that match molecular beams, one of them RPBE), the mean absolute error was 0.41 eV (46% of the mean size) in rev-vdW-DF2, 0.50 (55%) in r²SCAN+rVV10, 0.35 (39%) in optB88-vdW and 0.16 (18%) in RPBE. On average rev-vdW-DF2 put the 7 from the gas 0.56 eV (77%) too low, the 5 splittings on the surface 0.29 eV (31%) too low and the 3 recombinations 0.28 eV (22%) too high. In rev-vdW-DF2, 29 differences between them of over 0.2 eV (0.87 on average) were 58% off, and 86% had the right sign. So rev-vdW-DF2 missed our pass mark (0.2 eV and 25%, with differences under 50% off and 85% right in sign). RPBE met it. Trends between faces are barely tested. No measured case had a halogen, a precursor or a large ligand, or was on Mo or a silicide.", "That check is of clean faces. Among spectators only two values were checked, water's binding among O on Ru and CO's barrier to burning among O on Rh (with 0.44 of a layer, against the measured 0.5), and the mean absolute error was 0.18 eV (20% of the mean size) in rev-vdW-DF2, 0.33 (37%) in r²SCAN+rVV10, 0.18 (21%) in optB88-vdW and 0.27 (30%) in RPBE. These are too few for a pass.", "A lower arrangement may exist. A fragment that is no step's reactant has seldom had such a start.", "Of 161 random states and tops on covered faces, a search twice as long from another seed found one lower by over 0.1 eV for 29 (18%), by 1.12 eV at most, and only a higher one for 25. It found one for 1 of the 2 that had none.", "In 14 random cases with no spin in the narrower cells, VASP's r²SCAN+rVV10 gave the saddles' heights over their two ends within 0.008 eV of this program's on average (1.0% of their mean size), and 0.04 eV at worst."], "outcome": "The top is a saddle that was converged on DFT's forces, with a negative curvature along its mode. DFT relaxations from its two sides gave the structures before and after it. Those could stop at 0.05 eV/Å, so either may be a shelf and no true minimum.", "top_above_the_reactants_eV": {"covered": {"rev-vdW-DF2": 0.73, "r²SCAN+rVV10": 0.67, "optB88-vdW": 0.96, "RPBE": 1.61, "range": "0.94 eV, 95% of their mean size (0.29 eV without RPBE)"}}, "top_above_the_free_molecule_eV": {"covered": {"rev-vdW-DF2": 0.46, "r²SCAN+rVV10": 0.41, "optB88-vdW": 0.61, "RPBE": 1.75, "range": "1.34 eV, 166% of their mean size (0.20 eV without RPBE)", "signs": "agree"}, "clean": {"r²SCAN+rVV10": -0.36, "optB88-vdW": -0.3, "RPBE": 0.18}}, "top_above_the_products_eV": {"covered": {"rev-vdW-DF2": 1.29, "r²SCAN+rVV10": 1.26, "optB88-vdW": 1.35, "RPBE": 1.78, "range": "0.52 eV, 37% of their mean size (0.09 eV without RPBE)"}, "clean": {"r²SCAN+rVV10": 0.37, "optB88-vdW": 0.3, "RPBE": 0.28}}, "reaction_energy_eV": {"covered": {"rev-vdW-DF2": -0.56, "r²SCAN+rVV10": -0.59, "optB88-vdW": -0.39, "RPBE": -0.18, "range": "0.41 eV, 95% of their mean size (0.20 eV without RPBE)", "signs": "agree"}}, "rise_of_the_top_from_the_clean_face_eV": {"r²SCAN+rVV10": 0.78, "optB88-vdW": 0.9, "RPBE": 1.57, "signs": "agree"}, "rates": {"about": "By transition-state theory, at kT/h over the highest in free energy of the top and the two sides, with no tunnelling, diffusion or count of equivalent paths. Where two fragments meet, a constant is per site, and is to be multiplied by both coverages. The adsorbate's atoms vibrate harmonically on a rigid slab, with imaginary modes and those under 50 cm⁻¹ raised to that, which understates the entropy of what is loosely bound. They leave out the layer's own vibrations and the entropy of its arrangements.", "°C": [200, 300, 400], "forward": {"rev-vdW-DF2_zero_point_change_to_the_top_eV": -0.03, "rev-vdW-DF2_prefactor_over_the_top_at_300_°C_per_s": "1.6e+10", "log10_rate_constant_per_s": {"rev-vdW-DF2": [2.9, 4.1, 4.9], "r²SCAN+rVV10": [3.4, 4.5, 5.3], "optB88-vdW": [0.4, 2.0, 3.2], "RPBE": [-6.5, -3.7, -1.7], "range": [9.9, 8.2, 7.0], "range_without_RPBE": [3.0, 2.5, 2.1]}}, "backward": {"rev-vdW-DF2_zero_point_change_to_the_top_eV": 0.0, "rev-vdW-DF2_prefactor_over_the_top_at_300_°C_per_s": "1.0e+13", "log10_rate_constant_per_s": {"rev-vdW-DF2": [-0.8, 1.7, 3.4], "r²SCAN+rVV10": [-0.5, 1.9, 3.6], "optB88-vdW": [-1.5, 1.1, 2.9], "RPBE": [-6.0, -2.7, -0.3], "range": [5.5, 4.6, 3.9], "range_without_RPBE": [1.0, 0.8, 0.7]}}, "from_the_gas": {"about": "Of an ideal gas that is trapped at every collision, and then either leaves or takes this step, on 15 sites a nm². It assumes a free way to where the path begins, which may be a ready hole in the layer, so the real chance may be orders of magnitude lower.", "collisions_per_site_and_s_at_10_Pa": [14000.0, 13000.0, 12000.0], "log10_chance_per_collision_if_the_way_in_is_free": {"rev-vdW-DF2": [-8.6, -7.7, -7.0], "r²SCAN+rVV10": [-8.1, -7.2, -6.6], "optB88-vdW": [-10.1, -8.9, -8.1], "RPBE": [-22.4, -19.0, -16.7], "range": [14.3, 11.8, 10.1], "range_without_RPBE": [2.0, 1.7, 1.5]}}}, "in_rev-vdW-DF2": {"apart": {"SiH4*": "it lies clear of the slab", "H*": "H to 1 Si and 1 Ti", "SiH3*": "Si to 1 Si and 2 Ti; H to 1 Ti (×2)"}, "along_the_path": {"before": {"eV_against_the_top_on_the_structures_mesh": -0.08, "parting_Si1–H2_Å": 1.69, "bonded": "Si to 2 Si and 2 Ti; H to 1 Ti (×2)"}, "top": {"eV_against_the_top_on_the_structures_mesh": 0.0, "parting_Si1–H2_Å": 2.53, "bonded": "Si to 2 Si and 2 Ti; H to 1 Si and 1 Ti; H to 1 Ti"}, "after": {"eV_against_the_top_on_the_structures_mesh": -0.02, "parting_Si1–H2_Å": 2.78, "bonded": "Si to 2 Si and 2 Ti; H to 1 Si and 1 Ti; H to 1 Ti"}}, "at_the_top": {"bonds_to_the_slab_Å": {"Si1–Si(s)": [2.58, 2.61], "Si1–Ti(s)": [2.61, 2.94], "H2–Si(s)": [1.66], "H2–Ti(s)": [1.87], "H5–Ti(s)": [2.01]}, "own_bonds_Å": {"Si1–H3": 1.52, "Si1–H4": 1.51, "Si1–H5": 1.59}, "bader_charge_e": -0.97, "bader_charges_e": {"Si1": 1.55, "H2": -0.6, "H3": -0.64, "H4": -0.63, "H5": -0.65}, "work_function_eV": {"the_layer_alone": 4.3, "with_it": 4.21}, "wavenumbers_cm-1": "123 190 224 270 499 505 623 755 951 1116 1175 1368 1619 1995 2070", "to_the_nearest_spectators_Å": ["H4–H(l) 1.96", "H3–H(l) 2.40", "Si1–H(l) 2.60"], "structure_Å": "Si1 0.00 0.00 0.75; H2 2.05 1.29 0.01; H3 -0.82 0.38 1.96; H4 1.06 -0.83 1.43; H5 -0.95 -1.14 0.17; Ti(s) -1.00 -0.99 -1.83; Ti(s) 0.68 1.54 -1.24; Si(s) 1.56 -0.86 -1.17; Si(s) -1.69 1.58 -0.39; Si(s) 2.81 2.76 0.04; H(l) 2.67 -1.69 2.14; H(l) -1.10 2.64 2.73; H(l) -0.90 -1.90 2.27"}}, "notes": ["Some of the clean face's values are from a cell of another width.", "The clean face's top is no saddle.", "The two faces' tops are bound in unlike ways, so their difference includes a change of path.", "In RPBE the reactant lies above the free molecule at this structure, so barriers and rates from that state mean little there."], "doubts": ["Some of these results are doubtful; see the notes after them."], "notes_on_the_results": {"doubts": ["SiH3*, with the layer, moves an atom of the slab by about 1.3 Å, so it doesn't simply lie on the face as that was cut.", "On a rigid slab the saddle has no imaginary mode, so its lowest one is left out of the rates.", "In rev-vdW-DF2 the minimum just after the top is shallow, and lies about 1.27 eV above the products' own states. The way on from there wasn't followed, so the barrier may be too low."]}, "run_times": ["a search for a fragment's layers with the learned potential PET-MAD (216 atoms): 9,488 s on 16 vCPUs (AMD EPYC).", "anneals by molecular dynamics, and relaxations with a learned potential, and not DFT (166 atoms): 108 s on one shared H100.", "relaxations with a learned potential, and not DFT (166 atoms): 3 s on one shared H100.", "rev-vdW-DF2 relaxation of a slab in our DFT code, 5 runs (166 atoms): 230 to 634 s each on 16 vCPUs (AMD EPYC).", "rev-vdW-DF2 single point on a slab in our DFT code, with a search for lower electronic states, 3 runs (166 to 171 atoms): 70 to 489 s each on 16 vCPUs (AMD EPYC, Intel Xeon).", "a search for a fragment's poses with the learned potential PET-MAD (101 atoms): 196 s on 16 vCPUs (AMD EPYC).", "a search for a step's saddles with the learned potential PET-MAD, 2 runs (101 to 171 atoms): 666 to 1,879 s each on 16 vCPUs (AMD EPYC, Intel Xeon).", "a search for a fragment's poses among spectators with the learned potential PET-MAD (171 atoms): 1,607 s on 16 vCPUs (Intel Xeon).", "rev-vdW-DF2 search for a saddle and its ends in our DFT code, with the learned potential PET-MAD choosing the steps (171 atoms): 6,025 s on 16 vCPUs (Intel Xeon).", "r²SCAN+rVV10 single point on a slab in our DFT code, with a search for lower electronic states, 2 runs (166 to 171 atoms): 147 to 252 s each on 16 vCPUs (AMD EPYC, Intel Xeon).", "optB88-vdW single point on a slab in our DFT code, with a search for lower electronic states, 2 runs (166 to 171 atoms): 44 to 53 s each on 16 vCPUs (AMD EPYC, Intel Xeon).", "RPBE single point on a slab in our DFT code, with a search for lower electronic states, 2 runs (166 to 171 atoms): 40 to 96 s each on 16 vCPUs (AMD EPYC, Intel Xeon).", "rev-vdW-DF2 force constants of an adsorbate by finite differences in our DFT code (171 atoms): 1,339 s on 16 vCPUs (Intel Xeon)."]}